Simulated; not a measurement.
{"formula": "SrW2Si2C", "space_group": "P4/mmm", "property": "plasma frequency and Fermi velocity", "method": {"name": "r²SCAN", "program": "The DFT code and BoltzTraP2 26.3.1", "known_error": "In our tests on 28 metals, its plasma frequencies missed the measured ones by 13% in the median and were mostly too high, most of all in the magnets Fe and FeSn, at 1.7 and 2.6 times the measured."}, "notes": ["BoltzTraP2 interpolated the bands from 189 irreducible k-points. The sums over the Fermi surface are at 300 K, without spin–orbit coupling. The plasma frequency is Drude's, unscreened. All electrons are taken to have one mean free path λ, which isn't calculated. Correlations that make electrons heavier are left out."], "structure": {"cell": {"a": 4.208, "c": 5.599}, "sites": [["Sr", "1a", 0, 0, 0], ["W", "2e", 0, 0.5, 0.5], ["Si", "2h", 0.5, 0.5, 0.2247], ["C", "1b", 0, 0, 0.5]], "relaxed_in": "r²SCAN", "starting_structure": "a calculated one from the Alexandria database"}, "values": {"plasma_frequency_eV": 3.62, "rms_fermi_velocity_1e5_m_per_s": 4.21, "resistivity_times_mean_free_path_1e-16_ohm_m2": 17.8, "lowest_plasma_frequency_eV": 2.32, "highest_plasma_frequency_eV": 4.11, "resistivity_times_mean_free_path_along_best_axis_1e-16_ohm_m2": 14.0, "resistivity_times_mean_free_path_along_worst_axis_1e-16_ohm_m2": 38.3}, "ground_state": {"method": "r²SCAN", "program": "dft", "energy_above_hull_meV_per_atom": 91, "magnetic_order": "none"}, "notes_on_the_results": {"notes": ["The plasma frequency is 4.11 eV in the ab plane and 2.32 along c, with a root mean square of 3.62. On their own k-mesh, these sums have 0.47 states per eV and atom at the Fermi level.", "The resistivity times λ is 14.0 × 10⁻¹⁶ Ω m² in the ab plane and 38.3 along c, with a harmonic mean of 17.8."]}, "run_times": {"this_property": ["r²SCAN single point with band energies, 3 runs (6 atoms, 490 k-points): from 14 s (bands at 84 k-points) to 17 s (bands at 189 k-points) on 4 vCPUs (Intel Xeon), summing to 47 s.", "BoltzTraP2, band interpolation and Boltzmann transport, 2 runs (6 atoms, 4 bands): 3 s (84 irreducible k-points) and 3 s (189 irreducible k-points) on 4 vCPUs (AMD EPYC).", "Together these used 3.5 vCPU-minutes."]}}